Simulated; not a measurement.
{"material": "amorphous Ga₀.₆Y₀.₄O₁.₂₉N₀.₁₄ on 4H-SiC", "family": "amorphous insulators on GaN and silicon carbide", "design": {"channel": "4H-SiC", "host": "Ga", "guest": "Y", "share": 0.4, "nitrogen": 0.1}, "what": "one periodic stack of amorphous Ga₀.₆Y₀.₄O₁.₂₉N₀.₁₄ and 4H-SiC(0001), with two interfaces", "formula": "Ga27Y18C120H24N7O69Si120", "method": "Quenched from the melt with the learned potential PET-MAD, and partly relaxed in r²SCAN with the channel's inner planes held. The barriers use this stack's line-up, HSE06 edges for the channel, and dielectric-dependent PBE0 edges for the vibrating glass. The channel is two mirrored halves, whose backs are capped with hydrogen and face each other across a gap.", "check_against_measurements": {"summary": "Barriers for holes were compared with 18 photoemission values from three groups, mostly of simple oxides on GaN. A change of insulator within one group's values was 0.63 eV off, against 1.03 eV for predicting no change, but among the metal oxides alone it was hardly better than predicting no change. Barriers for electrons failed the same check (1.6 eV off, no better than no change), and oxynitrides, the interface's own dipole and the other properties are unchecked.", "properties": {"barrier for holes": {"bar": "missed, with an error in a change of 0.63 eV, where 0.5 was allowed and predicting no change gives 1.03", "least_change_taken_as_resolved": "0.65 eV"}}, "failed": {"barrier for electrons": "an error in a change of 1.63 eV, against a bar of 0.50 and 1.60 for predicting no change"}}, "known_limit": "Against 12 measured cases on GaN and SiC, ten of this method's conduction edges were within about 0.8 eV, as often high as low. MgO's was about 3 eV too low, and that of an oxide of Al and Ti 1.5 eV too high. So a change in the barrier for electrons between insulators was no better than predicting none.", "caveats": ["By our own rule, a cell is partly crystallised if its cations' strongest Bragg peak is over half a perfect crystal's. Glassy ones have 0.15 to 0.4 of it, and some lie between.", "The hybrid's gaps of these glasses can miss those of real films by about 2 eV either way. Silica's is 9.9 eV against a measured 8.9 (Afanas'ev and Stesmans, 2000), and MgO's barriers on GaN are 2.3 eV for holes and 0.1 for electrons, against a measured 1.2 and 2.8 (Supardan and colleagues, 2019)."], "quench_ps": 13.8, "partly_crystallised": false, "strongest_bragg_peak_of_the_cations": 0.213, "barriers_ev": {"electrons": -0.065, "holes": 1.744}, "r2scan_gap_at_one_k_point_ev": 1.893, "largest_force_left_ev_angstrom": 0.118, "structure_from_learned_potential": {"lattice_angstrom": [[9.228, 5.328, 0.0], [-9.228, 5.328, 0.0], [0.0, 0.0, 46.028]], "sites_fractional": [["Si", 0.9971, 0.5032, 0.5969], ["Si", 0.1625, 0.8382, 0.5954], ["Si", 0.9999, 0.0065, 0.5955], ["Si", 0.1638, 0.3372, 0.5957], ["Si", 0.3344, 0.676, 0.5982], ["Si", 0.3363, 0.1701, 0.5947], ["Si", 0.4955, 0.5029, 0.5963], ["Si", 0.6699, 0.8373, 0.5952], ["Si", 0.5005, 0.0043, 0.5948], ["Si", 0.6668, 0.3384, 0.5952], ["Si", 0.8286, 0.6685, 0.5962], ["Si", 0.8322, 0.1694, 0.5956], ["C", 0.1649, 0.6706, 0.583], ["C", 0.3328, 0.002, 0.5813], ["C", 0.168, 0.1707, 0.5824], ["C", 0.3301, 0.5053, 0.5829], ["C", 0.5021, 0.8379, 0.5824], ["C", 0.5004, 0.3375, 0.5817], ["C", 0.6638, 0.6681, 0.5818], ["C", 0.8348, 0.0052, 0.5814], ["C", 0.6672, 0.1711, 0.5819], ["C", 0.8323, 0.5041, 0.5822], ["C", 0.9959, 0.8371, 0.5823], ["C", 0.9975, 0.3361, 0.5821], ["Si", 0.1664, 0.667, 0.5415], ["Si", 0.3333, 1.0, 0.5405], ["Si", 0.1668, 0.1673, 0.5409], ["Si", 0.3326, 0.5014, 0.5414], ["Si", 0.5, 0.8336, 0.5411], ["Si", 0.5003, 0.3343, 0.5408], ["Si", 0.6659, 0.6666, 0.5409], ["Si", 0.8337, 0.0009, 0.5406], ["Si", 0.667, 0.1674, 0.5407], ["Si", 0.8332, 0.5008, 0.541], ["Si", 0.9989, 0.8338, 0.5409], ["Si", 0.9996, 0.334, 0.541], ["C", 0.1667, 0.5, 0.5271], ["C", 0.3333, 0.8333, 0.5271], ["C", 0.1667, 1.0, 0.5271], ["C", 0.3333, 0.3333, 0.5271], ["C", 0.5, 0.6667, 0.5271], ["C", 0.5, 0.1667, 0.5271], ["C", 0.6667, 0.5, 0.5271], ["C", 0.8333, 0.8333, 0.5271], ["C", 0.6667, 1.0, 0.5271], ["C", 0.8333, 0.3333, 0.5271], ["C", 0.0, 0.6667, 0.5271], ["C", 0.0, 0.1667, 0.5271], ["Si", 0.1667, 0.5, 0.486], ["Si", 0.3333, 0.8333, 0.486], ["Si", 0.1667, 1.0, 0.486], ["Si", 0.3333, 0.3333, 0.486], ["Si", 0.5, 0.6667, 0.486], ["Si", 0.5, 0.1667, 0.486], ["Si", 0.6667, 0.5, 0.486], ["Si", 0.8333, 0.8333, 0.486], ["Si", 0.6667, 1.0, 0.486], ["Si", 0.8333, 0.3333, 0.486], ["Si", 0.0, 0.6667, 0.486], ["Si", 0.0, 0.1667, 0.486], ["C", 0.1667, 0.6667, 0.4723], ["C", 0.3333, 0.0, 0.4723], ["C", 0.1667, 0.1667, 0.4723], ["C", 0.3333, 0.5, 0.4723], ["C", 0.5, 0.8333, 0.4723], ["C", 0.5, 0.3333, 0.4723], ["C", 0.6667, 0.6667, 0.4723], ["C", 0.8333, 0.0, 0.4723], ["C", 0.6667, 0.1667, 0.4723], ["C", 0.8333, 0.5, 0.4723], ["C", 0.0, 0.8333, 0.4723], ["C", 0.0, 0.3333, 0.4723], ["Si", 0.1667, 0.6667, 0.4313], ["Si", 0.3333, 0.0, 0.4313], ["Si", 0.1667, 0.1667, 0.4313], ["Si", 0.3333, 0.5, 0.4313], ["Si", 0.5, 0.8333, 0.4313], ["Si", 0.5, 0.3333, 0.4313], ["Si", 0.6667, 0.6667, 0.4313], ["Si", 0.8333, 0.0, 0.4313], ["Si", 0.6667, 0.1667, 0.4313], ["Si", 0.8333, 0.5, 0.4313], ["Si", 0.0, 0.8333, 0.4313], ["Si", 0.0, 0.3333, 0.4313], ["C", 1.0, 0.5, 0.4177], ["C", 0.1667, 0.8333, 0.4177], ["C", 0.0, 0.0, 0.4177], ["C", 0.1667, 0.3333, 0.4177], ["C", 0.3333, 0.6667, 0.4177], ["C", 0.3333, 0.1667, 0.4177], ["C", 0.5, 0.5, 0.4177], ["C", 0.6667, 0.8333, 0.4177], ["C", 0.5, 1.0, 0.4177], ["C", 0.6667, 0.3333, 0.4177], ["C", 0.8333, 0.6667, 0.4177], ["C", 0.8333, 0.1667, 0.4177], ["Si", 1.0, 0.5, 0.3766], ["Si", 0.1667, 0.8333, 0.3766], ["Si", 0.0, 0.0, 0.3766], ["Si", 0.1667, 0.3333, 0.3766], ["Si", 0.3333, 0.6667, 0.3766], ["Si", 0.3333, 0.1667, 0.3766], ["Si", 0.5, 0.5, 0.3766], ["Si", 0.6667, 0.8333, 0.3766], ["Si", 0.5, 1.0, 0.3766], ["Si", 0.6667, 0.3333, 0.3766], ["Si", 0.8333, 0.6667, 0.3766], ["Si", 0.8333, 0.1667, 0.3766], ["C", 0.1667, 0.6667, 0.3629], ["C", 0.3333, 0.0, 0.3629], ["C", 0.1667, 0.1667, 0.3629], ["C", 0.3333, 0.5, 0.3629], ["C", 0.5, 0.8333, 0.3629], ["C", 0.5, 0.3333, 0.3629], ["C", 0.6667, 0.6667, 0.3629], ["C", 0.8333, 0.0, 0.3629], ["C", 0.6667, 0.1667, 0.3629], ["C", 0.8333, 0.5, 0.3629], ["C", 0.0, 0.8333, 0.3629], ["C", 0.0, 0.3333, 0.3629], ["H", 0.1667, 0.6667, 0.3396], ["H", 0.3333, 0.0, 0.3396], ["H", 0.1667, 0.1667, 0.3396], ["H", 0.3333, 0.5, 0.3396], ["H", 0.5, 0.8333, 0.3396], ["H", 0.5, 0.3333, 0.3396], ["H", 0.6667, 0.6667, 0.3396], ["H", 0.8333, 0.0, 0.3396], ["H", 0.6667, 0.1667, 0.3396], ["H", 0.8333, 0.5, 0.3396], ["H", 0.0, 0.8333, 0.3396], ["H", 0.0, 0.3333, 0.3396], ["Si", 0.9962, 0.4993, 0.9996], ["Si", 0.1704, 0.8378, 0.9987], ["Si", 0.0027, 0.9986, 0.0012], ["Si", 0.1655, 0.3318, 0.0014], ["Si", 0.3345, 0.6655, 0.9995], ["Si", 0.3367, 0.1727, 0.0025], ["Si", 0.5043, 0.5018, 0.0013], ["Si", 0.6684, 0.8326, 0.998], ["Si", 0.5029, 0.0017, 0.9984], ["Si", 0.6647, 0.3342, 0.0012], ["Si", 0.8345, 0.6655, 0.9989], ["Si", 0.8327, 0.1658, 0.0013], ["C", 0.1661, 0.6672, 0.0121], ["C", 0.3364, 0.0024, 0.0129], ["C", 0.167, 0.1674, 0.0149], ["C", 0.3338, 0.4987, 0.0137], ["C", 0.5022, 0.8344, 0.0124], ["C", 0.5022, 0.3364, 0.0154], ["C", 0.67, 0.6693, 0.0131], ["C", 0.8333, 0.9988, 0.0132], ["C", 0.6664, 0.1665, 0.0139], ["C", 0.8329, 0.5005, 0.0141], ["C", 0.0015, 0.8312, 0.0133], ["C", 0.0, 0.3345, 0.0134], ["Si", 0.1662, 0.6669, 0.0541], ["Si", 0.3339, 1.0, 0.0545], ["Si", 0.1666, 0.1668, 0.0554], ["Si", 0.3334, 0.4998, 0.0548], ["Si", 0.5008, 0.8338, 0.054], ["Si", 0.5006, 0.3341, 0.0556], ["Si", 0.6676, 0.6676, 0.0545], ["Si", 0.8326, 0.9993, 0.0546], ["Si", 0.6662, 0.1662, 0.0548], ["Si", 0.8335, 0.5005, 0.0548], ["Si", 0.0002, 0.8324, 0.0545], ["Si", 0.9999, 0.3338, 0.0549], ["C", 0.1667, 0.5, 0.0683], ["C", 0.3333, 0.8333, 0.0683], ["C", 0.1667, 1.0, 0.0683], ["C", 0.3333, 0.3333, 0.0683], ["C", 0.5, 0.6667, 0.0683], ["C", 0.5, 0.1667, 0.0683], ["C", 0.6667, 0.5, 0.0683], ["C", 0.8333, 0.8333, 0.0683], ["C", 0.6667, 1.0, 0.0683], ["C", 0.8333, 0.3333, 0.0683], ["C", 0.0, 0.6667, 0.0683], ["C", 0.0, 0.1667, 0.0683], ["Si", 0.1667, 0.5, 0.1094], ["Si", 0.3333, 0.8333, 0.1094], ["Si", 0.1667, 1.0, 0.1094], ["Si", 0.3333, 0.3333, 0.1094], ["Si", 0.5, 0.6667, 0.1094], ["Si", 0.5, 0.1667, 0.1094], ["Si", 0.6667, 0.5, 0.1094], ["Si", 0.8333, 0.8333, 0.1094], ["Si", 0.6667, 1.0, 0.1094], ["Si", 0.8333, 0.3333, 0.1094], ["Si", 0.0, 0.6667, 0.1094], ["Si", 0.0, 0.1667, 0.1094], ["C", 0.1667, 0.6667, 0.1231], ["C", 0.3333, 0.0, 0.1231], ["C", 0.1667, 0.1667, 0.1231], ["C", 0.3333, 0.5, 0.1231], ["C", 0.5, 0.8333, 0.1231], ["C", 0.5, 0.3333, 0.1231], ["C", 0.6667, 0.6667, 0.1231], ["C", 0.8333, 0.0, 0.1231], ["C", 0.6667, 0.1667, 0.1231], ["C", 0.8333, 0.5, 0.1231], ["C", 0.0, 0.8333, 0.1231], ["C", 0.0, 0.3333, 0.1231], ["Si", 0.1667, 0.6667, 0.1641], ["Si", 0.3333, 0.0, 0.1641], ["Si", 0.1667, 0.1667, 0.1641], ["Si", 0.3333, 0.5, 0.1641], ["Si", 0.5, 0.8333, 0.1641], ["Si", 0.5, 0.3333, 0.1641], ["Si", 0.6667, 0.6667, 0.1641], ["Si", 0.8333, 0.0, 0.1641], ["Si", 0.6667, 0.1667, 0.1641], ["Si", 0.8333, 0.5, 0.1641], ["Si", 0.0, 0.8333, 0.1641], ["Si", 0.0, 0.3333, 0.1641], ["C", 1.0, 0.5, 0.1777], ["C", 0.1667, 0.8333, 0.1777], ["C", 0.0, 0.0, 0.1777], ["C", 0.1667, 0.3333, 0.1777], ["C", 0.3333, 0.6667, 0.1777], ["C", 0.3333, 0.1667, 0.1777], ["C", 0.5, 0.5, 0.1777], ["C", 0.6667, 0.8333, 0.1777], ["C", 0.5, 1.0, 0.1777], ["C", 0.6667, 0.3333, 0.1777], ["C", 0.8333, 0.6667, 0.1777], ["C", 0.8333, 0.1667, 0.1777], ["Si", 1.0, 0.5, 0.2188], ["Si", 0.1667, 0.8333, 0.2188], ["Si", 0.0, 0.0, 0.2188], ["Si", 0.1667, 0.3333, 0.2188], ["Si", 0.3333, 0.6667, 0.2188], ["Si", 0.3333, 0.1667, 0.2188], ["Si", 0.5, 0.5, 0.2188], ["Si", 0.6667, 0.8333, 0.2188], ["Si", 0.5, 1.0, 0.2188], ["Si", 0.6667, 0.3333, 0.2188], ["Si", 0.8333, 0.6667, 0.2188], ["Si", 0.8333, 0.1667, 0.2188], ["C", 0.1667, 0.6667, 0.2325], ["C", 0.3333, 0.0, 0.2325], ["C", 0.1667, 0.1667, 0.2325], ["C", 0.3333, 0.5, 0.2325], ["C", 0.5, 0.8333, 0.2325], ["C", 0.5, 0.3333, 0.2325], ["C", 0.6667, 0.6667, 0.2325], ["C", 0.8333, 0.0, 0.2325], ["C", 0.6667, 0.1667, 0.2325], ["C", 0.8333, 0.5, 0.2325], ["C", 0.0, 0.8333, 0.2325], ["C", 0.0, 0.3333, 0.2325], ["H", 0.1667, 0.6667, 0.2558], ["H", 0.3333, 0.0, 0.2558], ["H", 0.1667, 0.1667, 0.2558], ["H", 0.3333, 0.5, 0.2558], ["H", 0.5, 0.8333, 0.2558], ["H", 0.5, 0.3333, 0.2558], ["H", 0.6667, 0.6667, 0.2558], ["H", 0.8333, 0.0, 0.2558], ["H", 0.6667, 0.1667, 0.2558], ["H", 0.8333, 0.5, 0.2558], ["H", 0.0, 0.8333, 0.2558], ["H", 0.0, 0.3333, 0.2558], ["O", 0.6462, 0.7733, 0.7386], ["O", 0.985, 0.4955, 0.6322], ["Ga", 0.0488, 0.8706, 0.8147], ["O", 0.9254, 0.7314, 0.7877], ["N", 0.3332, 0.6448, 0.75], ["Y", 0.3747, 0.0584, 0.8459], ["Ga", 0.2238, 0.5021, 0.8379], ["O", 0.4548, 0.0837, 0.7346], ["O", 0.9785, 0.355, 0.6781], ["O", 0.7705, 0.2188, 0.7364], ["Ga", 0.3619, 0.81, 0.8804], ["O", 0.5, 0.8758, 0.707], ["O", 0.2737, 0.9049, 0.8975], ["O", 0.219, 0.1867, 0.92], ["Ga", 0.8296, 0.8784, 0.7123], ["Y", 0.679, 0.9974, 0.9299], ["Ga", 0.9038, 0.2056, 0.8443], ["Ga", 0.9835, 0.1948, 0.6565], ["O", 0.8314, 0.1713, 0.9652], ["O", 0.3474, 0.1676, 0.6303], ["N", 0.3397, 0.6949, 0.6353], ["O", 0.4893, 0.9335, 0.8536], ["N", 0.0743, 0.3534, 0.861], ["O", 0.8675, 0.1187, 0.8064], ["O", 0.4659, 0.277, 0.6828], ["O", 0.7089, 0.5064, 0.8356], ["Ga", 0.8358, 0.6426, 0.8706], ["O", 0.7126, 0.7611, 0.6815], ["Y", 0.989, 0.9864, 0.8803], ["O", 0.1847, 0.5579, 0.8026], ["Y", 0.6438, 0.9916, 0.7468], ["O", 0.228, 0.8831, 0.817], ["Y", 0.9901, 0.662, 0.7056], ["O", 0.1866, 0.8375, 0.742], ["Ga", 0.04, 0.8698, 0.7588], ["O", 0.9981, 0.0148, 0.6326], ["Y", 0.6335, 0.9582, 0.6639], ["O", 0.3466, 0.1941, 0.9671], ["O", 0.8411, 0.0451, 0.6876], ["Y", 0.1919, 0.0759, 0.6668], ["O", 0.4772, 0.7939, 0.9101], ["Ga", 0.5815, 0.2522, 0.7111], ["O", 0.7189, 0.2164, 0.9158], ["Y", 0.4156, 0.2266, 0.7698], ["Ga", 0.3412, 0.3502, 0.947], ["Ga", 0.0483, 0.143, 0.942], ["O", 0.3864, 0.4836, 0.844], ["O", 0.438, 0.4394, 0.7772], ["O", 0.8838, 0.0301, 0.7446], ["O", 0.8193, 0.6697, 0.6319], ["Y", 0.3501, 0.0402, 0.9351], ["O", 0.8992, 0.7765, 0.9081], ["O", 0.998, 0.8754, 0.6832], ["Y", 0.2962, 0.7833, 0.7815], ["Y", 0.6875, 0.6336, 0.7688], ["O", 0.8226, 0.0206, 0.8602], ["O", 0.9517, 0.8113, 0.8496], ["O", 0.3363, 0.658, 0.965], ["Ga", 0.0034, 0.1229, 0.7794], ["O", 0.6948, 0.8511, 0.6304], ["O", 0.7475, 0.2505, 0.8491], ["O", 0.6568, 0.1886, 0.6788], ["O", 0.2015, 0.7058, 0.6883], ["Ga", 0.7878, 0.3867, 0.7521], ["Y", 0.6535, 0.9275, 0.8248], ["Ga", 0.2707, 0.807, 0.6525], ["Ga", 0.4608, 0.6848, 0.7198], ["O", 0.5056, 0.0158, 0.6308], ["O", 0.5089, 0.4983, 0.9655], ["N", 0.118, 0.0339, 0.7844], ["O", 0.506, 0.2545, 0.8829], ["O", 0.3402, 0.9831, 0.6762], ["O", 0.9834, 0.5123, 0.7437], ["Y", 0.9776, 0.2431, 0.7189], ["Ga", 0.3373, 0.9051, 0.7128], ["O", 0.1811, 0.8511, 0.9626], ["O", 0.827, 0.1633, 0.6321], ["O", 0.1484, 0.3267, 0.6314], ["O", 0.8419, 0.3855, 0.7919], ["O", 0.66, 0.3324, 0.9659], ["Y", 0.6756, 0.6631, 0.9303], ["Ga", 0.7051, 0.3191, 0.8841], ["O", 0.2052, 0.1137, 0.8589], ["O", 0.6654, 0.3357, 0.6317], ["O", 0.0134, 0.9981, 0.9664], ["N", 0.6232, 0.3932, 0.7438], ["Ga", 0.7026, 0.3441, 0.8198], ["O", 0.5277, 0.9319, 0.787], ["Y", 0.5975, 0.5204, 0.6702], ["O", 0.4858, 0.4982, 0.6312], ["Ga", 0.5052, 0.1732, 0.6527], ["O", 0.1641, 0.3205, 0.9645], ["O", 0.6388, 0.7226, 0.812], ["O", 0.6517, 0.6246, 0.8794], ["Ga", 0.2945, 0.473, 0.7661], ["O", 0.3886, 0.4877, 0.9171], ["Ga", 0.3302, 0.6215, 0.9271], ["Y", 0.3347, 0.3201, 0.8789], ["O", 0.902, 0.0657, 0.9168], ["O", 0.2262, 0.6459, 0.8616], ["O", 0.5075, 0.0081, 0.9623], ["Ga", 0.8079, 0.3224, 0.9485], ["O", 0.8858, 0.7617, 0.7339], ["O", 0.7981, 0.4959, 0.6839], ["O", 0.6726, 0.8294, 0.9617], ["O", 0.1566, 0.8538, 0.6308], ["Ga", 0.857, 0.8339, 0.6522], ["Ga", 0.0292, 0.4404, 0.7778], ["Ga", 0.5863, 0.586, 0.8403], ["O", 0.1291, 0.2257, 0.685], ["Ga", 0.0516, 0.4986, 0.8814], ["O", 0.42, 0.5505, 0.6918], ["Ga", 0.8311, 0.3772, 0.6588], ["Y", 0.2313, 0.5045, 0.6652], ["N", 0.8776, 0.5075, 0.8907], ["Y", 0.0189, 0.6862, 0.9315], ["O", 0.8335, 0.6596, 0.9631], ["O", 0.1493, 0.582, 0.9163], ["O", 0.5105, 0.2177, 0.8105], ["O", 0.9721, 0.4877, 0.9634], ["N", 0.0993, 0.3175, 0.7648]]}, "structure_after_r2scan": {"lattice_angstrom": [[9.228, 5.328, 0.0], [-9.228, 5.328, 0.0], [0.0, 0.0, 46.028]], "sites_fractional": [["Si", 0.9976, 0.5025, 0.5966], ["Si", 0.1632, 0.8371, 0.5955], ["Si", 0.0009, 0.0061, 0.5947], ["Si", 0.1638, 0.3365, 0.5946], ["Si", 0.3343, 0.6736, 0.5977], ["Si", 0.3363, 0.1685, 0.5945], ["Si", 0.4949, 0.5015, 0.596], ["Si", 0.6703, 0.8379, 0.5955], ["Si", 0.5016, 0.0033, 0.5944], ["Si", 0.6664, 0.3379, 0.5949], ["Si", 0.8289, 0.6687, 0.5963], ["Si", 0.8332, 0.1727, 0.595], ["C", 0.1651, 0.67, 0.5828], ["C", 0.333, 0.0007, 0.5813], ["C", 0.1686, 0.17, 0.582], ["C", 0.3306, 0.5041, 0.5824], ["C", 0.5025, 0.8369, 0.5823], ["C", 0.5, 0.3366, 0.5817], ["C", 0.6639, 0.6683, 0.582], ["C", 0.8352, 0.006, 0.5816], ["C", 0.667, 0.1712, 0.5815], ["C", 0.8324, 0.5041, 0.5823], ["C", 0.9967, 0.8366, 0.5824], ["C", 0.9985, 0.337, 0.5813], ["Si", 0.1664, 0.6669, 0.5415], ["Si", 0.3333, 0.9996, 0.5406], ["Si", 0.167, 0.1671, 0.5407], ["Si", 0.3327, 0.5012, 0.5412], ["Si", 0.5002, 0.8334, 0.5411], ["Si", 0.5002, 0.3341, 0.5408], ["Si", 0.6659, 0.6666, 0.5411], ["Si", 0.8337, 0.0011, 0.5407], ["Si", 0.667, 0.1675, 0.5406], ["Si", 0.8331, 0.5009, 0.5411], ["Si", 0.9991, 0.8335, 0.541], ["Si", 0.9997, 0.3342, 0.5407], ["C", 0.1667, 0.5, 0.5271], ["C", 0.3333, 0.8333, 0.5271], ["C", 0.1667, 1.0, 0.5271], ["C", 0.3333, 0.3333, 0.5271], ["C", 0.5, 0.6667, 0.5271], ["C", 0.5, 0.1667, 0.5271], ["C", 0.6667, 0.5, 0.5271], ["C", 0.8333, 0.8333, 0.5271], ["C", 0.6667, 1.0, 0.5271], ["C", 0.8333, 0.3333, 0.5271], ["C", 0.0, 0.6667, 0.5271], ["C", 0.0, 0.1667, 0.5271], ["Si", 0.1667, 0.5, 0.486], ["Si", 0.3333, 0.8333, 0.486], ["Si", 0.1667, 1.0, 0.486], ["Si", 0.3333, 0.3333, 0.486], ["Si", 0.5, 0.6667, 0.486], ["Si", 0.5, 0.1667, 0.486], ["Si", 0.6667, 0.5, 0.486], ["Si", 0.8333, 0.8333, 0.486], ["Si", 0.6667, 1.0, 0.486], ["Si", 0.8333, 0.3333, 0.486], ["Si", 0.0, 0.6667, 0.486], ["Si", 0.0, 0.1667, 0.486], ["C", 0.1667, 0.6667, 0.4723], ["C", 0.3333, 0.0, 0.4723], ["C", 0.1667, 0.1667, 0.4723], ["C", 0.3333, 0.5, 0.4723], ["C", 0.5, 0.8333, 0.4723], ["C", 0.5, 0.3333, 0.4723], ["C", 0.6667, 0.6667, 0.4723], ["C", 0.8333, 0.0, 0.4723], ["C", 0.6667, 0.1667, 0.4723], ["C", 0.8333, 0.5, 0.4723], ["C", 0.0, 0.8333, 0.4723], ["C", 0.0, 0.3333, 0.4723], ["Si", 0.1667, 0.6667, 0.4313], ["Si", 0.3333, 0.0, 0.4313], ["Si", 0.1667, 0.1667, 0.4313], ["Si", 0.3333, 0.5, 0.4313], ["Si", 0.5, 0.8333, 0.4313], ["Si", 0.5, 0.3333, 0.4313], ["Si", 0.6667, 0.6667, 0.4313], ["Si", 0.8333, 0.0, 0.4313], ["Si", 0.6667, 0.1667, 0.4313], ["Si", 0.8333, 0.5, 0.4313], ["Si", 0.0, 0.8333, 0.4313], ["Si", 0.0, 0.3333, 0.4313], ["C", 1.0, 0.5, 0.4177], ["C", 0.1667, 0.8333, 0.4177], ["C", 0.0, 0.0, 0.4177], ["C", 0.1667, 0.3333, 0.4177], ["C", 0.3333, 0.6667, 0.4177], ["C", 0.3333, 0.1667, 0.4177], ["C", 0.5, 0.5, 0.4177], ["C", 0.6667, 0.8333, 0.4177], ["C", 0.5, 1.0, 0.4177], ["C", 0.6667, 0.3333, 0.4177], ["C", 0.8333, 0.6667, 0.4177], ["C", 0.8333, 0.1667, 0.4177], ["Si", 1.0, 0.5, 0.3766], ["Si", 0.1667, 0.8333, 0.3766], ["Si", 0.0, 0.0, 0.3766], ["Si", 0.1667, 0.3333, 0.3766], ["Si", 0.3333, 0.6667, 0.3766], ["Si", 0.3333, 0.1667, 0.3766], ["Si", 0.5, 0.5, 0.3766], ["Si", 0.6667, 0.8333, 0.3766], ["Si", 0.5, 1.0, 0.3766], ["Si", 0.6667, 0.3333, 0.3766], ["Si", 0.8333, 0.6667, 0.3766], ["Si", 0.8333, 0.1667, 0.3766], ["C", 0.1667, 0.6667, 0.3629], ["C", 0.3333, 0.0, 0.3629], ["C", 0.1667, 0.1667, 0.3629], ["C", 0.3333, 0.5, 0.3629], ["C", 0.5, 0.8333, 0.3629], ["C", 0.5, 0.3333, 0.3629], ["C", 0.6667, 0.6667, 0.3629], ["C", 0.8333, 0.0, 0.3629], ["C", 0.6667, 0.1667, 0.3629], ["C", 0.8333, 0.5, 0.3629], ["C", 0.0, 0.8333, 0.3629], ["C", 0.0, 0.3333, 0.3629], ["H", 0.1667, 0.6667, 0.3396], ["H", 0.3333, 0.0, 0.3396], ["H", 0.1667, 0.1667, 0.3396], ["H", 0.3333, 0.5, 0.3396], ["H", 0.5, 0.8333, 0.3396], ["H", 0.5, 0.3333, 0.3396], ["H", 0.6667, 0.6667, 0.3396], ["H", 0.8333, 0.0, 0.3396], ["H", 0.6667, 0.1667, 0.3396], ["H", 0.8333, 0.5, 0.3396], ["H", 0.0, 0.8333, 0.3396], ["H", 0.0, 0.3333, 0.3396], ["Si", 0.9948, 0.4933, 0.9998], ["Si", 0.1678, 0.8317, 0.9986], ["Si", 0.0018, 0.9941, 0.0011], ["Si", 0.1647, 0.3269, 0.0008], ["Si", 0.3331, 0.6612, 0.9992], ["Si", 0.3362, 0.1673, 0.0021], ["Si", 0.5026, 0.4974, 0.0009], ["Si", 0.6678, 0.8276, 0.9983], ["Si", 0.5021, 0.9968, 0.9983], ["Si", 0.6644, 0.3303, 0.0007], ["Si", 0.8333, 0.6608, 0.9988], ["Si", 0.8324, 0.1602, 0.0013], ["C", 0.165, 0.6625, 0.012], ["C", 0.335, 0.9975, 0.0126], ["C", 0.167, 0.1635, 0.0146], ["C", 0.3326, 0.495, 0.0133], ["C", 0.501, 0.8299, 0.0123], ["C", 0.5013, 0.3323, 0.0149], ["C", 0.6685, 0.6642, 0.0131], ["C", 0.833, 0.9945, 0.0134], ["C", 0.6661, 0.1628, 0.0136], ["C", 0.8322, 0.4964, 0.014], ["C", 0.0003, 0.8271, 0.0133], ["C", 0.9996, 0.3296, 0.0133], ["Si", 0.1658, 0.666, 0.054], ["Si", 0.3336, 0.9992, 0.0544], ["Si", 0.1667, 0.1663, 0.0552], ["Si", 0.3331, 0.499, 0.0546], ["Si", 0.5006, 0.8331, 0.0539], ["Si", 0.5006, 0.3335, 0.0553], ["Si", 0.6673, 0.6666, 0.0544], ["Si", 0.8325, 0.9985, 0.0546], ["Si", 0.6661, 0.1656, 0.0546], ["Si", 0.8332, 0.4998, 0.0547], ["Si", 0.9999, 0.8316, 0.0544], ["Si", 0.0001, 0.333, 0.0548], ["C", 0.1667, 0.5, 0.0683], ["C", 0.3333, 0.8333, 0.0683], ["C", 0.1667, 1.0, 0.0683], ["C", 0.3333, 0.3333, 0.0683], ["C", 0.5, 0.6667, 0.0683], ["C", 0.5, 0.1667, 0.0683], ["C", 0.6667, 0.5, 0.0683], ["C", 0.8333, 0.8333, 0.0683], ["C", 0.6667, 1.0, 0.0683], ["C", 0.8333, 0.3333, 0.0683], ["C", 0.0, 0.6667, 0.0683], ["C", 0.0, 0.1667, 0.0683], ["Si", 0.1667, 0.5, 0.1094], ["Si", 0.3333, 0.8333, 0.1094], ["Si", 0.1667, 1.0, 0.1094], ["Si", 0.3333, 0.3333, 0.1094], ["Si", 0.5, 0.6667, 0.1094], ["Si", 0.5, 0.1667, 0.1094], ["Si", 0.6667, 0.5, 0.1094], ["Si", 0.8333, 0.8333, 0.1094], ["Si", 0.6667, 1.0, 0.1094], ["Si", 0.8333, 0.3333, 0.1094], ["Si", 0.0, 0.6667, 0.1094], ["Si", 0.0, 0.1667, 0.1094], ["C", 0.1667, 0.6667, 0.1231], ["C", 0.3333, 0.0, 0.1231], ["C", 0.1667, 0.1667, 0.1231], ["C", 0.3333, 0.5, 0.1231], ["C", 0.5, 0.8333, 0.1231], ["C", 0.5, 0.3333, 0.1231], ["C", 0.6667, 0.6667, 0.1231], ["C", 0.8333, 0.0, 0.1231], ["C", 0.6667, 0.1667, 0.1231], ["C", 0.8333, 0.5, 0.1231], ["C", 0.0, 0.8333, 0.1231], ["C", 0.0, 0.3333, 0.1231], ["Si", 0.1667, 0.6667, 0.1641], ["Si", 0.3333, 0.0, 0.1641], ["Si", 0.1667, 0.1667, 0.1641], ["Si", 0.3333, 0.5, 0.1641], ["Si", 0.5, 0.8333, 0.1641], ["Si", 0.5, 0.3333, 0.1641], ["Si", 0.6667, 0.6667, 0.1641], ["Si", 0.8333, 0.0, 0.1641], ["Si", 0.6667, 0.1667, 0.1641], ["Si", 0.8333, 0.5, 0.1641], ["Si", 0.0, 0.8333, 0.1641], ["Si", 0.0, 0.3333, 0.1641], ["C", 1.0, 0.5, 0.1777], ["C", 0.1667, 0.8333, 0.1777], ["C", 0.0, 0.0, 0.1777], ["C", 0.1667, 0.3333, 0.1777], ["C", 0.3333, 0.6667, 0.1777], ["C", 0.3333, 0.1667, 0.1777], ["C", 0.5, 0.5, 0.1777], ["C", 0.6667, 0.8333, 0.1777], ["C", 0.5, 1.0, 0.1777], ["C", 0.6667, 0.3333, 0.1777], ["C", 0.8333, 0.6667, 0.1777], ["C", 0.8333, 0.1667, 0.1777], ["Si", 1.0, 0.5, 0.2188], ["Si", 0.1667, 0.8333, 0.2188], ["Si", 0.0, 0.0, 0.2188], ["Si", 0.1667, 0.3333, 0.2188], ["Si", 0.3333, 0.6667, 0.2188], ["Si", 0.3333, 0.1667, 0.2188], ["Si", 0.5, 0.5, 0.2188], ["Si", 0.6667, 0.8333, 0.2188], ["Si", 0.5, 1.0, 0.2188], ["Si", 0.6667, 0.3333, 0.2188], ["Si", 0.8333, 0.6667, 0.2188], ["Si", 0.8333, 0.1667, 0.2188], ["C", 0.1667, 0.6667, 0.2325], ["C", 0.3333, 0.0, 0.2325], ["C", 0.1667, 0.1667, 0.2325], ["C", 0.3333, 0.5, 0.2325], ["C", 0.5, 0.8333, 0.2325], ["C", 0.5, 0.3333, 0.2325], ["C", 0.6667, 0.6667, 0.2325], ["C", 0.8333, 0.0, 0.2325], ["C", 0.6667, 0.1667, 0.2325], ["C", 0.8333, 0.5, 0.2325], ["C", 0.0, 0.8333, 0.2325], ["C", 0.0, 0.3333, 0.2325], ["H", 0.1667, 0.6667, 0.2558], ["H", 0.3333, 0.0, 0.2558], ["H", 0.1667, 0.1667, 0.2558], ["H", 0.3333, 0.5, 0.2558], ["H", 0.5, 0.8333, 0.2558], ["H", 0.5, 0.3333, 0.2558], ["H", 0.6667, 0.6667, 0.2558], ["H", 0.8333, 0.0, 0.2558], ["H", 0.6667, 0.1667, 0.2558], ["H", 0.8333, 0.5, 0.2558], ["H", 0.0, 0.8333, 0.2558], ["H", 0.0, 0.3333, 0.2558], ["O", 0.6534, 0.7288, 0.7401], ["O", 0.986, 0.4929, 0.6318], ["Ga", 0.0545, 0.8368, 0.8144], ["O", 0.9323, 0.6924, 0.7881], ["N", 0.3353, 0.6069, 0.75], ["Y", 0.3784, 0.0253, 0.8473], ["Ga", 0.2273, 0.4714, 0.8379], ["O", 0.4312, 0.0658, 0.7325], ["O", 0.993, 0.3811, 0.6827], ["O", 0.7685, 0.1683, 0.7373], ["Ga", 0.3754, 0.7823, 0.8807], ["O", 0.5082, 0.8564, 0.7105], ["O", 0.2989, 0.891, 0.8968], ["O", 0.213, 0.1655, 0.9195], ["Ga", 0.8475, 0.8351, 0.713], ["Y", 0.6764, 0.9825, 0.9302], ["Ga", 0.9055, 0.1763, 0.8425], ["Ga", 0.9877, 0.1768, 0.6528], ["O", 0.8323, 0.1606, 0.9651], ["O", 0.347, 0.1615, 0.6301], ["N", 0.3388, 0.6862, 0.6347], ["O", 0.4995, 0.903, 0.8535], ["N", 0.0721, 0.3261, 0.86], ["O", 0.8699, 0.0801, 0.804], ["O", 0.4625, 0.2663, 0.6818], ["O", 0.7104, 0.4741, 0.8337], ["Ga", 0.8408, 0.6208, 0.8707], ["O", 0.7149, 0.7559, 0.6825], ["Y", 0.994, 0.9656, 0.8802], ["O", 0.1793, 0.5206, 0.803], ["Y", 0.6622, 0.9472, 0.749], ["O", 0.235, 0.8529, 0.8177], ["Y", 0.9964, 0.5908, 0.7069], ["O", 0.1951, 0.7949, 0.7434], ["Ga", 0.0459, 0.8227, 0.7583], ["O", 0.0018, 0.0152, 0.632], ["Y", 0.6311, 0.9541, 0.6654], ["O", 0.3484, 0.1837, 0.9665], ["O", 0.8496, 0.0554, 0.6813], ["Y", 0.2023, 0.0697, 0.6678], ["O", 0.4889, 0.7648, 0.9107], ["Ga", 0.5688, 0.2331, 0.7104], ["O", 0.7236, 0.2017, 0.916], ["Y", 0.4063, 0.183, 0.7709], ["Ga", 0.3388, 0.3342, 0.947], ["Ga", 0.0437, 0.1304, 0.9414], ["O", 0.3877, 0.4493, 0.8431], ["O", 0.4405, 0.4006, 0.7769], ["O", 0.8976, 0.9933, 0.7404], ["O", 0.8188, 0.6724, 0.6321], ["Y", 0.3432, 0.0208, 0.9352], ["O", 0.9006, 0.7534, 0.9075], ["O", 0.9977, 0.8849, 0.6841], ["Y", 0.3003, 0.7445, 0.782], ["Y", 0.6924, 0.5865, 0.7689], ["O", 0.8315, 0.9939, 0.8586], ["O", 0.9578, 0.7879, 0.8496], ["O", 0.3321, 0.6543, 0.9645], ["Ga", 0.0096, 0.0838, 0.7768], ["O", 0.696, 0.8541, 0.6309], ["O", 0.7493, 0.2189, 0.8494], ["O", 0.6561, 0.1805, 0.6789], ["O", 0.2143, 0.6943, 0.6886], ["Ga", 0.78, 0.3305, 0.7532], ["Y", 0.6583, 0.8912, 0.8247], ["Ga", 0.2676, 0.7938, 0.6521], ["Ga", 0.4701, 0.6599, 0.7206], ["O", 0.5111, 0.0133, 0.6304], ["O", 0.5048, 0.4919, 0.9649], ["N", 0.1196, 0.9921, 0.7829], ["O", 0.5117, 0.2323, 0.8822], ["O", 0.3461, 0.9664, 0.6762], ["O", 0.9792, 0.4553, 0.7447], ["Y", 0.9786, 0.2226, 0.716], ["Ga", 0.3392, 0.8809, 0.7127], ["O", 0.1756, 0.8382, 0.9623], ["O", 0.8341, 0.1792, 0.6315], ["O", 0.1462, 0.3244, 0.6301], ["O", 0.8394, 0.3376, 0.7926], ["O", 0.6617, 0.3275, 0.9652], ["Y", 0.6754, 0.6538, 0.9301], ["Ga", 0.711, 0.2975, 0.8834], ["O", 0.2117, 0.0867, 0.8596], ["O", 0.6646, 0.3342, 0.6314], ["O", 0.0118, 0.9901, 0.9664], ["N", 0.6287, 0.3586, 0.7447], ["Ga", 0.7004, 0.3074, 0.8199], ["O", 0.5315, 0.8937, 0.7872], ["Y", 0.6086, 0.5146, 0.6677], ["O", 0.4819, 0.4937, 0.6309], ["Ga", 0.5095, 0.1686, 0.6515], ["O", 0.1631, 0.311, 0.9638], ["O", 0.6415, 0.6874, 0.8114], ["O", 0.6536, 0.5951, 0.8787], ["Ga", 0.2991, 0.4343, 0.7645], ["O", 0.382, 0.4632, 0.9161], ["Ga", 0.3293, 0.5991, 0.9279], ["Y", 0.3412, 0.2946, 0.8789], ["O", 0.8966, 0.0431, 0.9162], ["O", 0.2376, 0.6185, 0.862], ["O", 0.5061, 0.0002, 0.9621], ["Ga", 0.8057, 0.3083, 0.9488], ["O", 0.8963, 0.7104, 0.7326], ["O", 0.7973, 0.4844, 0.6825], ["O", 0.6732, 0.8216, 0.9622], ["O", 0.1571, 0.8486, 0.6311], ["Ga", 0.8565, 0.8379, 0.6526], ["Ga", 0.0281, 0.3921, 0.779], ["Ga", 0.5881, 0.5508, 0.8395], ["O", 0.1371, 0.226, 0.6823], ["Ga", 0.056, 0.4747, 0.881], ["O", 0.43, 0.5347, 0.6912], ["Ga", 0.8365, 0.3667, 0.6576], ["Y", 0.2426, 0.4929, 0.6648], ["N", 0.8829, 0.4855, 0.8894], ["Y", 0.0162, 0.6633, 0.9323], ["O", 0.8322, 0.652, 0.9629], ["O", 0.1504, 0.562, 0.916], ["O", 0.5096, 0.1788, 0.8111], ["O", 0.9701, 0.476, 0.9636], ["N", 0.1045, 0.2788, 0.7637]]}, "definitions": "The barrier for holes is the channel's valence edge less the insulator's, and that for electrons is the insulator's conduction edge less the channel's. By our own rule, the glass's valence edge passes over one filled level for every 20 anions, which in oxides usually puts it 0.2 to 0.7 eV under the highest, and with nitrogen can put it further. Its conduction edge passes over up to as many empty levels that are spread over fewer than ten atoms.", "run_times": ["r²SCAN and HSE06 on the channel's crystal (8 atoms): 8 s on 16 vCPUs (Intel Xeon).", "melt, quench and vibrations of the glass with PET-MAD, 6 runs (114 atoms): 1,025 to 2,283 s each on 4 vCPUs (AMD EPYC, Intel Xeon).", "r²SCAN relaxation of the glass in the DFT code, 6 runs (114 atoms): 193 to 865 s each on 16 vCPUs (AMD EPYC, Intel Xeon).", "levels of the glass in the DFT code, once with HSE06 and twice with dielectric-dependent PBE0, 6 runs (114 atoms): 347 to 786 s each on 16 vCPUs (AMD EPYC).", "melt and quench of the insulator on the channel with PET-MAD, 10 runs (289 atoms): 1,306 to 3,503 s each on 16 vCPUs (AMD EPYC).", "r²SCAN relaxation of the stack in the DFT code, 10 runs (385 atoms): 258 to 488 s each on 16 vCPUs (AMD EPYC, Intel Xeon)."]}